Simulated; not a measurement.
{"formula": "Li3AlF6", "space_group": "Pna2_1", "property": "point defect", "of": {"defect": "Si on Al's site"}, "method": {"name": "r²SCAN supercell at one k-point, searched from several starting structures in PBEsol, corrected for its size, and set against HSE06's band edges", "program": "VASP 6.6.1, with our DFT code for the band edges and the permittivity, and pydefect 0.10.1 for the correction"}, "notes": ["Charges from +1 to −3 were calculated, in a supercell of 80 atoms whose images lie 9.5 Å apart. There, at one mean-value k-point, away from Γ, VASP relaxed 20 defect structures with PBEsol, and then, with r²SCAN, the best at each charge that the defect held. A relaxation stops, often at its first step in the second functional, once it is predicted to gain under 4 meV more in the first or 8 meV in the second, and that gain is counted. One that runs out of steps may have up to 50 meV left. The size correction (after Kumagai and Oba) uses a static permittivity of 6.8 to 7.7 by axis.", "Only the nearest neighbours are listed, so longer bonds may be left out.", "The remaining notes are on the crystal's structure and ground state.", "The gap of a halide in r²SCAN is typically 25 to 35% too narrow, by our tests."], "caution": "Some of these results are doubtful; see the notes after them.", "values": {"stable_charges": null, "transition_levels": null}, "structure": {"cell": {"a": 9.433, "b": 8.188, "c": 4.853}, "sites": [["Li", "4a", 0.1041, 0.0474, 0], ["Li", "4a", 0.1253, 0.6452, 0.4892], ["Li", "4a", 0.1464, 0.4517, 0.994], ["Al", "4a", 0.1285, 0.2597, 0.496], ["F", "4a", 0.0127, 0.4101, 0.6645], ["F", "4a", 0.0241, 0.257, 0.1847], ["F", "4a", 0.0279, 0.0971, 0.6445], ["F", "4a", 0.2255, 0.4334, 0.356], ["F", "4a", 0.237, 0.2659, 0.8009], ["F", "4a", 0.2458, 0.1173, 0.3221]], "relaxed_in": "r²SCAN", "starting_structure": "a calculated one from the Materials Project"}, "ground_state": {"method": "r²SCAN", "program": "our DFT code", "energy_above_hull_meV_per_atom": 0, "magnetic_order": "none"}, "notes_on_the_results": {"notes": ["The band edges are HSE06's, by our DFT code, 10.7 eV apart. Aligned by the mean electrostatic potential, HSE06's valence-band top lies 1.13 eV below r²SCAN's, and its conduction-band bottom 0.28 eV above r²SCAN's, whose gap is 9.29 eV with the supercell's settings. Unless it is said below, a deep level stays put while those edges move, so its depth changes by that edge's shift.", "The defect's levels aren't settled, since at a charge of −3 the whole cell rearranged. Started from the same rearrangement, the perfect supercell gains nothing that matters in PBEsol, so the rearrangement is the defect's own, and reaches too far for this cell.", "The study goes on without counting those runs of the defect, so none of the numbers below is settled. As the Fermi level rises through the gap, the defect's charge goes from +1 to −1, then −2, then −3. (+1/−1) lies 8.32 eV above the valence-band top and 2.37 eV below the conduction-band bottom. It takes more than one electron at once (negative U), and there the charge 0 lies 0.79 eV higher. (−1/−2) lies 9.84 eV above the valence-band top and 0.86 eV below the conduction-band bottom. (−2/−3) lies 10.03 eV above the valence-band top and 0.67 eV below the conduction-band bottom. A missing state could only deepen the donor level.", "At a charge of +1, it has 6 F at 1.69 Å, where Al had 6 F at 1.79 to 1.84 Å. At a charge of −1, it has 4 F at 1.78 to 2.08 Å, where Al had 6 F at 1.79 to 1.84 Å (of which 2 F are now 2.31 to 2.96 Å away), and lies 0.3 Å off the site, and one F atom has moved 1.3 Å away from the defect's site. At a charge of −2, with one unpaired electron and 63% of the atoms' spin on one Si, it has 2 F at 1.75 to 1.83 Å, where Al had 6 F at 1.79 to 1.84 Å (of which 4 F are now 2.34 to 2.85 Å away), and lies 0.6 Å off the site, and one F atom has moved 1.5 Å away from the defect's site. At a charge of −3, it has 2 F at 1.85 to 1.97 Å, where Al had 6 F at 1.79 to 1.84 Å (of which 4 F are now 2.49 to 3.04 Å away), and lies 0.5 Å off the site, and 2 F atoms have moved 1.3 to 1.7 Å away from the defect's site.", "Formation energy, not settled: −0.18 eV with the Fermi level in mid-gap (−5.53 eV at the valence-band top and −1.11 eV at the conduction-band bottom), under the conditions of growth that favour the defect most, with chemical potentials, counted from the elements at 0 K, of 0.00 eV for Si and −2.39 eV for Al, in equilibrium with elemental Si, solid LiF from the Materials Project and solid Li₂SiF₆ from the Materials Project. Where the energy is below zero, the defect would form until it had moved the Fermi level.", "At a charge of −2 the defect can capture a hole from the valence-band top, which frees 9.84 eV. Its luminescence isn't settled, since its levels aren't, so these numbers are only for information. The atoms then move, by 4.6 amu^½ Å in mass-weighted distance, and give 2.52 eV to phonons, so the emission peaks at 7.32 eV. Of that relaxation, 0.81 eV is the correction for the cell's size, mostly for the ions' polarisation beyond it. The motion and its forces are only those within the cell. By the forces that set off that motion, the phonons' mean energy is 51 meV, and so the Huang–Rhys factor is 50. That makes the band 0.84 eV wide at half its height in the cold, and 0.97 eV at 300 K. The two states' parabolas cross 5.3 eV up, which is the classical barrier to capture without light. Any error in HSE06's gap passes into these energies.", "At a charge of −3 at least one starting structure didn't settle, or rearranged the whole cell, and is left out.", "These further numbers aren't settled. Another state at a charge of −3 isn't counted, since the whole cell rearranged. If it is counted, then by r²SCAN's own states, at +1, 0, −1, −2 and −3, (−1/−3) lies 0.98 eV below the conduction-band bottom.", "Another form of this crystal is 2 meV per atom lower, so this one may be unstable to a distortion that this supercell can't hold."], "on_the_method": {"known_error": "Twenty donors' levels were 0.15 eV from measured ones on average, but the seven deeper than 0.1 eV were 0.4 off and the worst 1.4; formation energies were 0.5 eV off for Schottky and Frenkel pairs, nearly all in halides, and a like calculation of neutral oxygen vacancies was 0.8 eV off."}}, "run_times": {"this_property": ["Our DFT code, r²SCAN single point (40 atoms, 45 k-points): 24 s on 4 vCPUs (Intel Xeon).", "Our DFT code, HSE06 single point (40 atoms, 16 k-points): 1.8 min on 16 vCPUs (AMD EPYC).", "Our DFT code, r²SCAN single point with band energies (40 atoms, 54 k-points, bands at 4 k-points): 10 s on 16 vCPUs (AMD EPYC).", "Our DFT code, r²SCAN DFPT Γ-point phonons, permittivity and Born charges with their ground state (40 atoms, 45 k-points, further k-points of its own for the field's response): 2.6 min on 16 vCPUs (AMD EPYC).", "pydefect, finite-size charge corrections, 24 runs: 2 to 3 s each on 4 vCPUs, summing to 50 s.", "Its runs, timed or not, include those on the perfect crystal, and any on an element, but not those behind its hull of competing phases."]}}